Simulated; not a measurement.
{"formula": "EuZrSb2", "space_group": "R-3m", "property": "magnetic ground state among collinear orders", "method": {"name": "r²SCAN+rVV10", "program": "dft", "known_error": "On compounds whose moments are Eu's in our tests, it told rightly whether a magnet has a net moment or is an antiferromagnet in 40 of 65, gave a net moment to 25 of the 51 antiferromagnets, and gave moments to all 6 that have no magnetic order. Its competing phases and elements may have used any of our builds. Put on one zero, their energies agreed within 0.13 meV per atom in nine of ten, but about one magnetic run in fifty ended in another state."}, "notes": ["The moments are spins alone, and a site's is that within a sphere whose radius is about 0.4 of its atom's shortest bond.", "The values with spin–orbit coupling rest on a further run, with no atom moved and the spins started along c. All the others leave it out.", "r²SCAN can make the volume of a compound of divalent Eu 5% too small."], "caution": "Some of these results are doubtful; see the notes after them.", "values": {"magnetic_order": "antiferromagnetic", "kind_of_order_is_decided_in_this_method": true, "net_moment_μB_per_formula_unit": 0.0, "site_moments_μB": {"Eu": [6.78, -6.78]}, "with_spin_orbit": {"sizes_of_spin_moments_μB": {"Eu": 6.73}}, "without_it_on_the_same_k_points": {"sizes_of_spin_moments_μB": {"Eu": 6.78}}, "list_of_orders": [{"order": "the ground state's order (spins opposed in none of the Eu–Eu pairs at 4.26 Å, none at 7.37 Å and all at 7.69 Å)", "energy_meV_per_magnetic_atom": -3.1}, {"order": "spins opposed in 2/3 of the Eu–Eu pairs at 4.26 Å, 2/3 at 7.37 Å and 2/3 at 7.69 Å", "energy_meV_per_magnetic_atom": -0.5}, {"order": "parallel spins", "energy_meV_per_magnetic_atom": 0}, {"order": "spins opposed in 2/3 of the Eu–Eu pairs at 4.26 Å, 2/3 at 7.37 Å and 1/3 at 7.69 Å", "energy_meV_per_magnetic_atom": 2.1}]}, "structure": {"cell": {"a": 4.255, "c": 21.874}, "sites": [["Eu", "3a", 0, 0, 0], ["Zr", "3b", 0, 0, 0.5], ["Sb", "6c", 0, 0, 0.2414]], "relaxed_in": "r²SCAN+rVV10", "starting_structure": "a calculated one from the Alexandria database"}, "ground_state": {"method": "r²SCAN+rVV10", "program": "dft", "energy_above_hull_meV_per_atom": 0}, "notes_on_the_results": {"notes": ["By their coarse meshes of k-points, the list's energies can be several meV off.", "Spins are parallel out to 7.37 Å, and opposed in all of the Eu–Eu pairs at 7.69 Å and in none at 8.51 Å. The spins form alternating (001) layers, 7.3 Å apart.", "This is the lowest state found from five collinear starts. The list's distances and energies, per Eu, are from rougher runs with fewer k-points, on the structure relaxed from parallel spins. With the full k-points, and relaxed only where that promised a gain, this state lies 6.1 meV per Eu below parallel spins. Relaxing this order promised next to no gain, so its structure is the one to which the parallel start relaxed. The list leaves out further states, from +2.3 up.", "r²SCAN puts europium's filled 4f states too high, which often closes a gap. In that functional the crystal's electrons nearly fill whole bands, so the real one may well be a semiconductor.", "Spin–orbit coupling takes the ground state's density of states at the Fermi level from 0.39 to 0.62 per eV per atom. So large a change may come from a sharp peak, and is then unreliable.", "r²SCAN+rVV10 can choose the wrong magnetic order in a metal."]}}